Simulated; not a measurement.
{"formula": "CaIr3Ga2", "space_group": "P6/mmm", "property": "orbital make-up of the electronic states", "method": {"name": "r²SCAN, with Löwdin's projections of the states", "program": "our DFT code", "known_error": "In our tests on 61 crystals, our DFT code and VASP agreed within 0.05 eV on a centre and 1 point on a share nine times in ten, but another choice of orbitals often changes a share by 10 to 60% of itself, and typically moves a centre by 0.1 eV, or by 0.3 for an early metal's d and 0.7 for a metal's p."}, "notes": ["Our DFT code projects the states on free atoms' orbitals, made orthogonal by Löwdin's method, and our own script averages over energy, so counts and shares are approximate.", "A shell's centre is the mean energy of the middle 80% of its filled states, over all its element's atoms, and its marks are the means around their 10% and 90% points. Its count includes its share of the bonds, so a formally empty shell has one too.", "Energies are from the Fermi level, and states are counted down to −12 eV, or −17 for Ga 4s and Ga 4p. A shell may have gaps between its marks, so its centre is a mean and needn't be a level. Weight in a distant band can pull a mark far out, and the centre too.", "Densities of states are of both spins, and are converged to about 5%, except beside narrow peaks and in dips. Those at the Fermi level are averaged over about 0.1 eV, so beside a steep edge they take in its tail.", "The rest of the states lies in shells that aren't named, such as most elements' outer s, or in no orbital, as between the atoms. Most metals' empty p shells aren't projected on, so their neighbours' counts and shares take in part of that weight.", "The empty d shell of Ca is projected on for the shares, and not for the counts.", "The d shell of Ca is wide enough to take in part of the neighbours' states, so its weight at the Fermi level can be too high.", "These states are calculated without spin–orbit coupling, which would split Ir 5d."], "structure": {"cell": {"a": 5.545, "c": 3.877}, "sites": [["Ca", "1a", 0, 0, 0], ["Ir", "3g", 0.5, 0, 0.5], ["Ga", "2c", "1/3", "2/3", 0]], "relaxed_in": "r²SCAN", "starting_structure": "a calculated one from the Alexandria database"}, "values": {"filled_shells": {"Ir 5d": {"electrons_per_atom": 8.2, "centre_eV": -2.53, "lower_mark_eV": -5.1, "upper_mark_eV": -0.6}, "Ga 4s": {"electrons_per_atom": 1.2, "centre_eV": -7.38, "lower_mark_eV": -9.6, "upper_mark_eV": -2.6}, "Ga 4p": {"electrons_per_atom": 2.3, "centre_eV": -3.92, "lower_mark_eV": -7.2, "upper_mark_eV": -1.2}}, "states_at_the_fermi_level_per_eV_per_atom": 0.6, "mean_states_per_eV_per_atom_in_ranges_from_the_fermi_level": {"−1.5 to 0 eV": 0.96, "−0.3 to 0 eV": 0.53, "0 to 0.3 eV": 0.55, "0 to 1.5 eV": 0.37}, "shares_at_the_fermi_level_percent": {"Ir 5d": 64, "Ga 4p": 20, "Ca 3d": 5, "Ga 4s": 3, "the rest": 7}, "states_at_the_fermi_level_per_eV_per_atom_of_its_element": {"Ca 3d": 0.2, "Ir 5d": 0.76, "Ga 4s": 0.059, "Ga 4p": 0.36}}, "ground_state": {"method": "r²SCAN", "program": "our DFT code", "energy_above_hull_meV_per_atom": 34, "magnetic_order": "none"}, "notes_on_the_results": {"notes": ["Within 1.5 eV of the Fermi level the density of states, per eV and atom and averaged over about 0.1 eV, is highest (1.34) at −0.75 eV. Within 1.5 eV of the Fermi level it is lowest (0.19) at +1.20 eV.", "The remaining notes are on the crystal's structure and ground state.", "Spin–orbit coupling takes the ground state's density of states at the Fermi level from 0.60 to 0.73 per eV per atom."]}, "run_times": {"this_property": ["Our DFT code, r²SCAN single point with density of states, 2 runs (6 atoms, 576 k-points, 3,332-point k-mesh for the density of states): 24 to 25 s each on 4 vCPUs (AMD EPYC).", "Of these, the runs added for the analysis of the shells (methods run: r²SCAN) used 1.7 vCPU-minutes.", "Of these, the runs added for the analysis of the Fermi level (methods run: r²SCAN) used 96 vCPU-seconds.", "A calculation may also rest on runs that weren't added for it."]}}